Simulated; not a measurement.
{"material": "amorphous Ga₉₄In₆ oxide", "family": "amorphous oxide semiconductors", "design": {"base": "Ga", "second": "In", "second_percent": 6, "third": null, "third_percent": 0, "fourth": null, "fourth_percent": 0}, "nominal_atomic_percent": {"Ga": 37.6, "In": 2.4, "O": 60.0}, "method": "One cell of this glass, which learned potentials quenched from the melt and DFT then relaxed. One cell's values scatter about the glass's. Springs kept the hot anions from pairing. So fast a quench leaves more disorder than a real glass has, and the composition may really crystallise or unmix. VASP then calculated the cells in r²SCAN+rVV10 at one k-point, without spin. A cell counts as relaxed if no force is over 0.15 eV/Å. A learned potential proposes how the ions follow a strain or a field, and directions in which it slides are pinned. That can leave one cell's modulus a fifth too high. The moduli are Voigt's averages, an upper bound. Neighbours are counted within 1.32 times the cation's usual distance to its three nearest anions, and their means are over the cations. The mean bond length averages each kind of bond's median. The formation energy is from the elements' crystals and molecules, whose runs had their own cutoff and k-meshes, with no correction. The electrons' responses are plain r²SCAN's. The spectrum is of independent electrons on a finer mesh, with the empty bands raised by HSE06's shift. Tauc's line is fitted where α is 30,000 to 200,000 per cm, and no gap is given where it ends well below the cells' lowest transitions. The index is at 633 nm, from ε∞ in a finite field, with that spectrum's dispersion.", "check_against_measurements": {"summary": "Against measurements on dense films and bulk glasses of oxides and oxynitrides, this method's mean error, and its root-mean-square error in a change, were: density 1% low and 5% (45 cases); Young's modulus 18% low and 21% (29 cases); index 1% high and 3% (34 cases); dielectric constant κ 3% low and 37% (76 cases); Tauc gap 13% low and 23% (31 cases, and 1 with no value). Over amorphous materials of all sorts, they were 1% high and 2% for 50 bond lengths, and 1% high and 13% for 53 coordination numbers. No formation energy or thermal conductivity was compared.", "properties": {"density": {"bar": "met", "least_change_taken_as_resolved": "12%"}, "Young's modulus": {"bar": "missed, with an error in a change of 21% (23% among films), against a bar of 11% and 64% for predicting no change", "least_change_taken_as_resolved": "26%"}, "refractive index": {"bar": "missed, with an error in a change of 4.1% among films, against a bar of 3.5% and 19% for predicting no change", "least_change_taken_as_resolved": "7%"}, "dielectric constant κ": {"bar": "missed, with an error in a change of 37% (45% among films), against a bar of 15% and 90% for predicting no change", "least_change_taken_as_resolved": "57%"}, "mean bond length": {"bar": "missed, with an error in a change of 2.7% among films, against a bar of 2% and 22% for predicting no change", "least_change_taken_as_resolved": "4%"}, "mean coordination number": {"bar": "missed, with an error in a change of 13% (15% among films), against a bar of 10% and 69% for predicting no change", "least_change_taken_as_resolved": "17%"}}}, "atoms_in_the_cell": {"Ga": 38, "In": 2, "O": 60}, "density_g_per_cm3": 5.304, "youngs_modulus_gpa": 128.235, "mean_coordination": 4.7, "mean_bond_length_angstrom": 1.911, "formation_energy_ev_per_atom": -1.993, "static_dielectric_constant": 11.056, "refractive_index": 1.896, "bulk_modulus_gpa": 110.683, "shear_modulus_gpa": 49.061, "electronic_dielectric_constant": 3.485, "hse06_gap_between_levels_at_gamma_ev": 3.336, "failures": [], "structure_from_the_learned_potential": {"cubic_cell_side_angstrom": 10.645, "positions_angstrom": {"Ga": [[2.212, 6.951, 4.437], [7.697, 7.411, 7.825], [1.232, 3.821, 1.229], [7.857, 4.958, 9.964], [5.085, 1.879, 5.967], [6.976, 4.986, 2.277], [8.932, 2.82, 0.722], [9.713, 0.667, 5.666], [10.61, 4.81, 3.78], [0.04, 3.795, 9.015], [2.747, 5.379, 9.461], [5.907, 9.965, 8.213], [6.542, 8.61, 0.704], [4.377, 3.044, 1.348], [1.903, 9.831, 2.515], [5.063, 10.555, 2.761], [9.903, 8.729, 6.706], [10.515, 8.512, 9.677], [0.153, 1.411, 3.088], [4.243, 6.125, 1.751], [2.447, 8.018, 7.453], [2.031, 0.782, 6.212], [9.29, 10.28, 1.158], [8.114, 2.125, 8.424], [5.117, 6.531, 4.909], [3.39, 1.637, 8.907], [9.125, 7.055, 1.637], [8.242, 6.21, 4.703], [1.497, 7.156, 1.444], [6.935, 9.574, 5.341], [2.951, 9.536, 9.9], [5.255, 7.021, 9.473], [4.128, 9.298, 5.35], [0.6, 5.89, 6.768], [5.496, 4.378, 7.704], [0.497, 0.654, 8.902], [2.506, 2.454, 3.674], [7.988, 3.371, 5.914]], "In": [[6.155, 1.191, 0.004], [7.332, 1.799, 3.258]], "O": [[8.8, 9.664, 5.495], [1.483, 7.989, 3.131], [4.559, 5.245, 9.141], [8.735, 1.869, 6.664], [5.304, 7.234, 0.752], [1.653, 3.941, 9.991], [0.788, 3.121, 3.842], [6.632, 10.527, 3.727], [9.448, 6.486, 3.33], [2.865, 3.567, 2.175], [9.896, 2.107, 9.183], [6.664, 6.004, 3.766], [10.545, 10.457, 7.301], [2.014, 6.138, 7.99], [5.643, 8.321, 4.748], [10.611, 10.266, 2.39], [10.617, 2.467, 1.383], [5.339, 1.761, 2.266], [10.25, 4.608, 7.492], [0.77, 7.735, 6.369], [6.934, 6.074, 8.843], [7.416, 3.095, 10.173], [8.63, 7.035, 6.233], [1.182, 5.538, 5.017], [8.027, 3.531, 2.265], [2.8, 6.115, 0.568], [0.739, 5.362, 2.103], [7.757, 6.008, 0.925], [9.369, 7.97, 8.389], [8.974, 4.492, 4.864], [5.514, 10.076, 1.049], [3.401, 7.476, 5.766], [8.229, 8.708, 1.422], [9.584, 4.482, 10.369], [7.066, 0.673, 8.856], [3.876, 8.06, 8.814], [4.636, 2.687, 7.58], [2.867, 9.82, 6.596], [4.435, 2.411, 10.312], [10.549, 7.412, 0.516], [3.385, 1.846, 5.156], [3.631, 9.817, 3.599], [3.806, 6.287, 3.515], [5.461, 0.05, 6.209], [5.616, 5.5, 6.289], [7.294, 3.702, 7.636], [5.311, 4.618, 1.583], [8.098, 1.065, 1.16], [2.066, 1.05, 2.563], [1.864, 1.786, 7.74], [9.183, 1.503, 4.029], [2.437, 8.887, 0.955], [6.505, 8.55, 9.51], [1.488, 8.789, 8.915], [6.726, 8.769, 7.084], [0.782, 0.639, 4.917], [2.08, 0.613, 9.947], [10.023, 10.203, 10.127], [4.414, 0.002, 9.089], [6.449, 2.717, 5.016]]}}, "structure_relaxed_by_dft": {"cubic_cell_side_angstrom": 10.632, "positions_angstrom": {"Ga": [[2.186, 6.956, 4.459], [7.694, 7.4, 7.821], [1.232, 3.817, 1.223], [7.851, 4.943, 9.94], [5.082, 1.883, 5.964], [6.971, 4.987, 2.262], [8.927, 2.809, 0.706], [9.71, 0.666, 5.645], [10.587, 4.804, 3.772], [0.054, 3.771, 8.989], [2.739, 5.366, 9.452], [5.897, 9.946, 8.19], [6.531, 8.597, 0.714], [4.363, 3.045, 1.353], [1.906, 9.826, 2.517], [5.049, 10.551, 2.765], [9.898, 8.713, 6.687], [10.513, 8.499, 9.671], [0.164, 1.414, 3.072], [4.229, 6.11, 1.762], [2.45, 8.009, 7.452], [2.02, 0.789, 6.216], [9.272, 10.266, 1.166], [8.103, 2.116, 8.414], [5.1, 6.527, 4.905], [3.376, 1.658, 8.904], [9.12, 7.041, 1.633], [8.217, 6.205, 4.699], [1.5, 7.148, 1.452], [6.932, 9.554, 5.322], [2.969, 9.533, 9.895], [5.258, 7.01, 9.473], [4.124, 9.298, 5.355], [0.577, 5.876, 6.758], [5.494, 4.379, 7.706], [0.493, 0.645, 8.902], [2.508, 2.463, 3.68], [7.987, 3.371, 5.91]], "In": [[6.133, 1.183, 10.625], [7.326, 1.807, 3.243]], "O": [[8.794, 9.647, 5.476], [1.474, 7.992, 3.138], [4.549, 5.235, 9.131], [8.725, 1.857, 6.654], [5.289, 7.226, 0.762], [1.667, 3.904, 9.975], [0.781, 3.116, 3.843], [6.626, 10.529, 3.724], [9.432, 6.49, 3.334], [2.861, 3.594, 2.187], [9.873, 2.094, 9.19], [6.64, 6.002, 3.753], [10.553, 10.449, 7.277], [1.983, 6.132, 7.994], [5.635, 8.316, 4.715], [10.612, 10.25, 2.385], [10.613, 2.451, 1.373], [5.327, 1.765, 2.274], [10.209, 4.58, 7.47], [0.789, 7.727, 6.333], [6.916, 6.054, 8.822], [7.394, 3.086, 10.16], [8.643, 7.014, 6.231], [1.176, 5.518, 5.017], [8.042, 3.538, 2.259], [2.791, 6.096, 0.567], [0.722, 5.361, 2.093], [7.747, 6.01, 0.902], [9.373, 7.95, 8.379], [8.962, 4.488, 4.851], [5.492, 10.066, 1.045], [3.411, 7.471, 5.778], [8.221, 8.698, 1.44], [9.587, 4.475, 10.347], [7.063, 0.659, 8.841], [3.887, 8.06, 8.8], [4.625, 2.686, 7.582], [2.867, 9.818, 6.615], [4.429, 2.425, 10.298], [10.542, 7.394, 0.51], [3.384, 1.843, 5.161], [3.612, 9.811, 3.608], [3.776, 6.273, 3.526], [5.458, 0.05, 6.215], [5.625, 5.494, 6.281], [7.288, 3.698, 7.636], [5.309, 4.612, 1.571], [8.077, 1.066, 1.16], [2.095, 1.064, 2.539], [1.843, 1.817, 7.74], [9.173, 1.5, 4.015], [2.44, 8.874, 0.955], [6.518, 8.539, 9.499], [1.493, 8.801, 8.901], [6.705, 8.733, 7.058], [0.797, 0.62, 4.889], [2.078, 0.623, 9.943], [10.001, 10.191, 10.115], [4.42, 0.02, 9.094], [6.445, 2.718, 5.008]]}}, "run_times": ["melt and quench on the learned potential PET-MAD-S 1.6 (with VASP's single points, to correct its pressure), 6 runs (100 atoms): 2,442 to 5,435 s each on 16 vCPUs (AMD EPYC, Intel Xeon).", "r²SCAN+rVV10 relaxation in VASP, 6 runs (100 atoms): 618 to 6,853 s each on 16 vCPUs (AMD EPYC).", "r²SCAN response to a field in VASP, 4 runs (100 atoms): 1,347 to 3,016 s each on 16 vCPUs (AMD EPYC, Intel Xeon).", "r²SCAN+rVV10 force constants in VASP, 4 runs (100 atoms): 1,386 to 2,170 s each on 16 vCPUs (AMD EPYC).", "r²SCAN+rVV10 elastic constants in VASP, 6 runs (100 atoms): 1,715 to 3,719 s each on 16 vCPUs (AMD EPYC, Intel Xeon).", "HSE06 levels in VASP, 4 runs (100 atoms): 387 to 572 s each on 16 vCPUs (AMD EPYC).", "r²SCAN optical spectrum in VASP, 4 runs (100 atoms): 1,150 to 2,207 s each on 16 vCPUs (AMD EPYC, Intel Xeon)."]}